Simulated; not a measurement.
{"formula": "Ba2Nb15O32", "space_group": "R-3", "property": "phonon spectrum", "method": {"name": "harmonic phonons by finite displacements in r²SCAN", "program": "The DFT code for the forces and phonopy 4.13 for the interpolation, with our own scripts for the force constants and sums", "known_error": "In our tests on crystals that r²SCAN makes magnetic metals, the highest optical frequency at Γ, without any longitudinal shift, was typically 4% from the measured one and at worst 19% (12 crystals), but it gave a stable ferromagnet (hcp Co) a large imaginary mode in two programs."}, "notes": ["The force constants are from frozen waves at 4 distinct wavevectors, on a superlattice that is at least 15 Å across. The softest waves were calculated again with more k-points.", "The electrons are smeared by 0.15 eV, which weakens any anomaly that comes from the Fermi surface.", "The sums over the modes are given whether or not the crystal survives to each temperature, and leave out anharmonicity, thermal expansion, the electrons' part and the spins' part.", "The k-points can move a metal's low modes far: in our tests a denser mesh raised one by half in one metal, and made a large imaginary one real in another.", "The spectrum is that of this magnetic state, and weak moments that the real metal lacks could hide an instability.", "An instability that the Fermi surface causes between the calculated wavevectors could be missed, as could a weak one to a uniform strain.", "The Debye temperature is that of a Debye spectrum with the same mean frequency, and can lie far from the usual one, which rests on the sound waves.", "The dispersion's lines are in the reciprocal axes of the conventional cell, and run from Γ up to the wave that doubles the primitive cell. A point with * is interpolated, which is least sure for the lowest branches, and can make a real mode imaginary. Only the lowest and the highest modes are listed, and … stands for the rest.", "Wavevectors q are in the reciprocal axes of the conventional cell.", "The remaining notes are on the crystal's structure and ground state.", "Without a U, r²SCAN can turn an insulating oxide or halide with moments into a metal.", "r²SCAN can give a metal moments that are too large, or that the real one lacks, and can choose the wrong order."], "caution": "Some of these results are doubtful; see the notes after them.", "structure": {"cell": {"a": 7.804, "c": 35.6}, "sites": [["Ba", "6c", 0, 0, 0.3617], ["Nb", "3a", 0, 0, 0], ["Nb", "6c", 0, 0, 0.1393], ["Nb", "18f", 0.0233, 0.2167, 0.533], ["Nb", "18f", 0.0685, 0.4786, 0.4003], ["O", "6c", 0, 0, 0.238], ["O", "18f", 0.014, 0.2175, 0.0321], ["O", "18f", 0.031, 0.2328, 0.4316], ["O", "18f", 0.0577, 0.2344, 0.2934], ["O", "18f", 0.0622, 0.2353, 0.8959], ["O", "18f", 0.0705, 0.2396, 0.1668]], "relaxed_in": "r²SCAN", "starting_structure": "a calculated one from the Materials Project"}, "values": {"has_imaginary_modes": false, "highest_frequency_cm-1": 787, "optical_frequencies_at_gamma_cm-1": [39, 39, 55, 55, 64, 64, 73, 87, 107, 110, 110, 120, 127, 127, 131, 131, 139, 140, 140, 144, 151, 151, 151, 165, 165, 170, 175, 175, 187, 187, 188, 203, 205, 205, 209, 209, 217, 217, 221, 221, 234, 234, 234, 236, 236, 236, 254, 255, 256, 256, 263, 264, 266, 266, 267, 267, 275, 286, 286, 294, 295, 295, 299, 299, 301, 303, 311, 311, 322, 322, 322, 323, 331, 331, 338, 339, 349, 349, 354, 354, 359, 370, 370, 371, 377, 377, 390, 390, 393, 396, 396, 400, 401, 406, 418, 425, 435, 437, 439, 439, 440, 440, 454, 454, 466, 466, 478, 479, 485, 485, 486, 486, 511, 521, 539, 539, 540, 541, 541, 560, 562, 565, 565, 571, 571, 580, 580, 580, 588, 591, 591, 621, 660, 660, 661, 664, 664, 730, 736, 736, 740, 740, 748, 784], "frequencies_at_zone_boundary_cm-1": {"q = (0, 0, 3/2)": [31, 31, 36, 36, 54, 54, 59, 59, 65, 76, 76, 101, 109, 109, 113, 122, 127, 127, 133, 133, 142, 145, 145, 146, 146, 168, 168, 169, 169, 170, 174, 192, 192, 192, 193, 193, 194, 214, 214, 218, 218, 224, 224, 230, 230, 236, 236, 240, 240, 253, 254, 254, 254, 263, 264, 264, 268, 268, 270, 275, 286, 286, 288, 297, 297, 304, 304, 304, 309, 309, 314, 319, 321, 322, 322, 326, 326, 330, 344, 349, 349, 356, 356, 357, 372, 373, 373, 374, 374, 388, 389, 389, 396, 396, 399, 404, 404, 418, 423, 435, 439, 439, 440, 441, 441, 453, 453, 465, 465, 475, 478, 478, 478, 495, 495, 508, 530, 537, 537, 539, 541, 543, 543, 564, 564, 564, 565, 568, 568, 580, 580, 592, 592, 593, 622, 660, 660, 664, 664, 706, 712, 737, 737, 739, 739, 743, 787], "q = (0, 1/2, 1)": [33, 51, 52, 57, 58, 64, 73, 73, 78, 90, 91, 94, 101, 111, 112, 120, 121, 124, 127, 136, 142, 146, 150, 151, 157, 164, 166, 168, 174, 176, 181, 182, 188, 190, 200, 203, 205, 209, 213, 216, 219, 220, 223, 225, 227, 230, 234, 241, 244, 249, 251, 256, 257, 262, 263, 269, 270, 270, 272, 274, 283, 286, 287, 288, 291, 299, 302, 305, 309, 310, 314, 320, 320, 324, 327, 327, 334, 339, 345, 352, 353, 360, 362, 366, 368, 372, 375, 378, 382, 386, 391, 393, 400, 402, 404, 407, 411, 412, 417, 427, 430, 438, 440, 446, 448, 456, 462, 462, 465, 468, 473, 477, 480, 483, 484, 515, 516, 529, 539, 540, 545, 546, 549, 549, 558, 566, 566, 569, 575, 578, 589, 589, 599, 602, 627, 653, 655, 660, 691, 696, 716, 720, 727, 739, 740, 752, 778], "q = (1/2, 0, 1/2)": [34, 50, 54, 57, 57, 65, 72, 74, 76, 91, 92, 99, 101, 110, 110, 114, 125, 127, 135, 139, 140, 141, 149, 151, 159, 160, 163, 168, 170, 180, 180, 184, 190, 193, 197, 205, 207, 209, 214, 215, 216, 220, 223, 223, 225, 228, 234, 240, 246, 248, 250, 258, 260, 261, 265, 266, 269, 271, 276, 276, 282, 283, 285, 288, 289, 299, 302, 306, 308, 311, 312, 318, 322, 325, 326, 329, 330, 344, 344, 348, 351, 362, 363, 365, 369, 373, 376, 380, 383, 386, 388, 391, 397, 398, 405, 410, 411, 415, 425, 427, 429, 436, 440, 446, 449, 456, 460, 466, 466, 468, 470, 473, 480, 481, 490, 512, 519, 537, 538, 542, 545, 546, 548, 550, 555, 558, 563, 574, 577, 583, 585, 594, 596, 600, 626, 653, 654, 660, 679, 705, 715, 719, 727, 739, 740, 756, 776]}, "dispersion_cm-1": {"(ζ, 0, 0)": {"ζ = 0": [0, 0, 0, 39, 39, 55, 55, 64, 64, 73, 87, 107, 110, 110, 120, 127, 127, 131, 131, 139, 140, 140, 144, 151, 151, "…", 730, 736, 736, 740, 740, 748, 784], "ζ = 3/4*": [26, 42, 46, 51, 59, 60, 63, 67, 75, 78, 84, 98, 109, 111, 113, "…", 730, 737, 740, 750, 784], "ζ = 3/2": [33, 51, 52, 57, 58, 64, 73, 73, 78, 90, 91, 94, 101, 111, 112, "…", 727, 739, 740, 752, 778]}, "(ζ, ζ, 0)": {"ζ = 0": [0, 0, 0, 39, 39, 55, 55, 64, 64, 73, 87, 107, 110, 110, 120, 127, 127, 131, 131, 139, 140, 140, 144, 151, 151, "…", 730, 736, 736, 740, 740, 748, 784], "ζ = 1/3*": [48, 53, 54, 55, 60, 72, 73, 75, 76, 84, 87, 90, 102, 112, 113, "…", 723, 739, 742, 754, 777], "ζ = 1/2": [33, 51, 52, 57, 58, 64, 73, 73, 78, 90, 91, 94, 101, 111, 112, "…", 727, 739, 740, 752, 778]}, "(0, 0, ζ)": {"ζ = 0": [0, 0, 0, 39, 39, 55, 55, 64, 64, 73, 87, 107, 110, 110, 120, 127, 127, 131, 131, 139, 140, 140, 144, 151, 151, "…", 730, 736, 736, 740, 740, 748, 784], "ζ = 3/4*": [19, 19, 39, 39, 39, 55, 55, 62, 62, 73, 86, 106, 109, 109, 117, 126, 126, 126, 134, 134, 141, 141, 142, "…", 726, 736, 736, 740, 740, 745, 786], "ζ = 3/2": [31, 31, 36, 36, 54, 54, 59, 59, 65, 76, 76, 101, 109, 109, 113, 122, 127, 127, 133, 133, 142, 145, 145, "…", 712, 737, 737, 739, 739, 743, 787]}}, "density_of_states": {"bin_width_cm-1": 40, "percent_of_modes": [1, 6, 4, 7, 6, 9, 9, 8, 7, 8, 6, 7, 3, 6, 6, 1, 3, 1, 4, 1]}, "mean_frequency_cm-1": 347, "mean_frequency_by_element_cm-1": {"Ba": 68, "Nb": 232, "O": 418}, "debye_temperature_of_the_mean_frequency_K": 665, "widest_gap_cm-1": 24, "branch_groups": [{"branches": 115, "range_cm-1": [0, 495], "kinetic_energy_percent": {"O": 57, "Nb": 37}}, {"branches": 20, "range_cm-1": [507, 627], "kinetic_energy_percent": {"O": 92}}, {"branches": 11, "range_cm-1": [651, 756], "kinetic_energy_percent": {"O": 97}}, {"branches": 1, "range_cm-1": [776, 787], "kinetic_energy_percent": {"O": 98}}], "zero_point_energy_meV_per_atom": 64.5, "vibrational_free_energy_meV_per_atom": {"50 K": 64, "100 K": 63, "200 K": 53, "298 K": 37, "600 K": -51, "1000 K": -223}, "vibrational_entropy_J_per_K_mol_atoms": {"50 K": 1.5, "100 K": 5.0, "200 K": 12.9, "298 K": 19.9, "600 K": 35.0, "1000 K": 47.2}, "isochoric_heat_capacity_J_per_K_mol_atoms": {"50 K": 2.8, "100 K": 7.7, "200 K": 15.4, "298 K": 19.4, "600 K": 23.2, "1000 K": 24.3}, "isochoric_specific_heat_at_298_K_J_per_g_K": 0.435, "mean_on_site_force_constant_N_per_m": {"Ba": 49, "Nb": 385, "O": 191}, "rms_displacement_along_one_axis_at_298_K_Å": {"Ba": 0.124, "Nb": 0.073, "O": 0.082}, "rms_displacement_along_one_axis_at_0_K_Å": {"Ba": 0.045, "Nb": 0.034, "O": 0.056}, "rms_displacement_by_axis_at_298_K_Å": {"Ba": {"c": 0.098, "perpendicular to c": 0.135}, "Nb": {"c": 0.075, "perpendicular to c": 0.071}, "O": {"c": 0.082, "perpendicular to c": 0.082}}}, "ground_state": {"method": "r²SCAN", "program": "dft", "energy_above_hull_meV_per_atom": 0, "magnetic_order": "ferromagnetic"}, "notes_on_the_results": {"notes": ["The zone's boundary is listed only where a wave doubles the cell. The softest mode there has 66% of its kinetic energy on Nb, 21% on O and 13% on Ba, and moves the atoms mostly perpendicular to c. Nb moves furthest.", "It's calculated as a metal, without LO–TO splitting, so if the real crystal has a gap, the top of each band of modes may be too low.", "The forces are those of its calculated ferromagnetic order at 0 K.", "The remaining notes are on the crystal's structure and ground state.", "The ground state's Fermi level lies less than 0.1 eV above a gap of about 1.1 eV, with 1 electron between them for every 49 atoms."]}, "run_times": {"this_property": ["r²SCAN single point, 52 runs (49 atoms, spin-polarised): from 1.7 min to 15 min (both of those: 128 k-points) on 16 vCPUs, summing to 5.0 h.", "r²SCAN single point, 200 runs (98 atoms, spin-polarised): from 5.8 min (64 k-points) to 13 min (100 k-points) on 32 vCPUs (AMD EPYC), summing to 25 h.", "phonopy, phonon spectrum and thermal properties from given force constants (49 atoms): 7 s on 4 vCPUs (Intel Xeon).", "phonopy, phonon density of states from given force constants (49 atoms): 3 s on 4 vCPUs (Intel Xeon).", "phonopy, phonon dispersion from given force constants (49 atoms): 2 s on 4 vCPUs (Intel Xeon).", "Together these used 881 vCPU-hours."]}}